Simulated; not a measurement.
{"formula": "CsEuMnO3", "space_group": "Cmcm", "property": "relaxed structure and formation energy", "method": {"name": "r²SCAN+U (U = 1.7 eV on Mn)", "program": "dft", "known_error": "On oxides and halides with a U in our tests, it missed measured formation enthalpies by 0.03 eV per atom and volumes by 1% on average. Its competing phases and elements may have used any of our builds. Put on one zero, their energies agreed within 0.13 meV per atom in nine of ten, but about one magnetic run in fifty ended in another state."}, "notes": ["The hull is built from a list of measured and predicted phases of these elements, in the same method. Most of those were relaxed by a learned potential and then loosely by DFT, which in a few left the potential's cell as it was.", "The energies of the metals with a U, and of O₂, F₂ and Cl₂, each have a shift that is fitted to measured formation enthalpies.", "A label such as O1 counts that element's sites, in the structure's order.", "The formation energy is relative to bcc Cs, distorted bcc Eu (antiferromagnetic in r²SCAN), Mn's fitted energy and O₂'s fitted energy.", "Our list of phases has no other structure of this formula, so none was compared.", "r²SCAN puts Eu's filled 4f levels too high, which narrows the gap of a compound of divalent Eu or closes it, and its volume can be 5% too small. It also binds trivalent Eu too weakly, by about 0.6 eV for each Eu atom beyond its usual error, in our test against measurement.", "Its gap is called direct or indirect in the zone of the magnetic cell, which is twice as large as the crystal's primitive cell and folds its bands.", "Beside the open 4f shell of trivalent Ce, Eu or Yb, the gap in r²SCAN+U usually opens at the 4f levels, and was 4 to 8 times too narrow in our tests on five oxides.", "r²SCAN+U can choose the wrong magnetic order, or give one to a crystal that really has none."], "caution": "Some of these results are doubtful; see the notes after them.", "values": {"formation_energy_eV_per_atom": -2.307, "energy_above_hull_meV_per_atom": 58, "band_gap_eV": 0.24, "gap_is_direct": true, "least_direct_gap_eV": 0.24, "density_g_per_cm3": 5.48, "volume_Å3_per_atom": 19.57, "magnetic_order": "antiferromagnetic", "kind_of_order_is_decided_in_this_method": true, "net_moment_μB_per_formula_unit": 0.0, "dimensions_of_bonding": 3, "is_polar": false, "nearest_neighbours_Å": {"Mn–O": 1.95, "Eu–O": 2.36, "Cs–O": 3.2}, "neighbours": {"Cs": "8 O (2 at 3.20, 2 at 3.37 and 4 at 3.49 Å) [1 more O at 4.04 Å]", "Eu": "6 O (4 at 2.36 and 2 at 2.42 Å) [EuO₆ octahedron, angles 78 to 102°]", "Mn": "4 O (2 at 1.95 and 2 at 2.10 Å) [MnO₄, with angles of 100, 122 and 139°]", "O1": "2 Mn at 2.10 Å (122° apart), 2 Eu at 2.42 Å and 2 Cs at 3.20 Å", "O2": "1 Mn at 1.95 Å, 2 Eu at 2.36 Å and 3 Cs (1 at 3.37 and 2 at 3.49 Å)"}, "shortest_distances_of_other_pairs_Å": {"Eu–Mn": 3.1, "Cs–Mn": 3.52, "Cs–Cs": 3.67, "Eu–Eu": 3.67, "Mn–Mn": 3.67}, "lowest_mixture_of_other_formulas": [{"formula": "Cs3Mn2O4", "space_group": "P2_1/c", "share_of_atoms": 0.429, "formation_energy_eV_per_atom": -1.747}, {"formula": "Eu2MnO4", "space_group": "I4/mmm", "share_of_atoms": 0.333, "formation_energy_eV_per_atom": -2.912, "structure_is_by_analogy": true}, {"formula": "CsEu3O4", "space_group": "P6_3/mmc", "share_of_atoms": 0.191, "formation_energy_eV_per_atom": -2.901, "structure_is_by_analogy": true}, {"formula": "MnO", "space_group": "Fm-3m", "share_of_atoms": 0.048, "formation_energy_eV_per_atom": -1.97, "structure_is_from": "the Materials Project"}], "energy_above_that_mixture_meV_per_atom": 58}, "structure": {"cell": {"a": 3.674, "b": 13.323, "c": 9.597}, "sites": [["Cs", "4c", 0, 0.2778, 0.25], ["Eu", "4a", 0, 0, 0], ["Mn", "4c", 0, 0.552, 0.25], ["O", "4c", 0, 0.9749, 0.25], ["O", "8f", 0, 0.3973, 0.5597]], "relaxed_in": "r²SCAN+U (U = 1.7 eV on Mn)", "before_relaxation": {"source": "a calculated one from the Open Quantum Materials Database", "space_group": "Cmcm", "cell": {"a": 3.673, "b": 12.862, "c": 9.677}, "sites": [["Cs", "4c", 0, 0.2801, 0.25], ["Eu", "4a", 0, 0, 0], ["Mn", "4c", 0, 0.5582, 0.25], ["O", "4c", 0, 0.9966, 0.25], ["O", "8f", 0, 0.3899, 0.5714]]}}, "notes_on_the_results": {"notes": ["DFT reaches this structure both by itself and after a learned potential has taken the relaxation's first steps. No distortion of lower symmetry was looked for, except any that an order of spins or orbitals brings, so the crystal may be unstable against one.", "Through its 6 O, Eu shares edges with 2 Eu and 4 Mn, and corners with 2 Eu (Eu–O–Eu 164°). Through its 4 O, Mn shares edges with 4 Eu, and corners with 2 Mn (Mn–O–Mn 122°). That count leaves out Cs.", "Its Eu has a moment of about 6 μB, which marks it as trivalent, or nearly so. The real trivalent ion has no moment in its ground state, since its orbital moment, which is left out here, cancels its spin. r²SCAN+U also puts its one empty majority-spin 4f level at or just above the Fermi level, which closes any real gap or makes it far too narrow.", "In its magnetic order, a distortion shifts atoms by up to 0.02 Å, which is averaged out in the structure that is given. Before that averaging, Eu has 6 O (2 at 2.34, 2 at 2.38 and 2 at 2.42 Å); Mn has 4 O (2 at 1.95, 1 at 2.09 and 1 at 2.12 Å).", "Occupations of the d shells' natural orbitals, out of 1 for each spin, with U = 1.7 eV on Mn: Mn, majority 0.99 × 3, 0.97, 0.89 and minority 0.15, 0.10, 0.08, 0.07, 0.05.", "The electrons with a U may settle in several states, and this is the lowest that a search found in this cell."]}, "run_times": {"relaxation_and_ground_state": ["The learned potential PET-OMat, first guess at the structure, which DFT may not use (12 atoms): 12 s on 4 vCPUs (Intel Xeon).", "r²SCAN+U single point, 10 runs (spin-polarised): from 9 s (12 atoms, 48 k-points) to 43 s (12 atoms, 120 k-points, light settings) on 4 vCPUs, summing to 2.7 min.", "r²SCAN+U single point, 12 runs (spin-polarised): from 7 s (24 atoms, 60 k-points, light settings) to 37 s (12 atoms, 432 k-points) on 16 vCPUs, summing to 3.9 min.", "r²SCAN+U search for the lowest filling of the orbitals, 3 runs (spin-polarised, light settings): from 18 s (24 atoms, 6 k-points) to 60 s (12 atoms, 12 k-points) on 4 vCPUs (AMD EPYC), summing to 1.9 min.", "r²SCAN+U relaxation, 3 runs (spin-polarised): from 21 s (12 atoms, 80 k-points, 6 steps) to 55 s (12 atoms, 160 k-points, 5 steps) on 16 vCPUs, summing to 1.9 min.", "r²SCAN+U single point with band energies, 3 runs (24 atoms, 90 k-points, spin-polarised): from 39 s (bands at 33 k-points) to 2.2 min (bands at 102 k-points) on 16 vCPUs (Intel Xeon), summing to 3.6 min.", "Together these used 2.9 vCPU-hours."]}}